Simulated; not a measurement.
{"molecule": "CrCp2", "what": "The cross section and rate for the ionisation of bis(cyclopentadienyl)chromium by electrons, with its polarisability, in the gas", "formula": "C10H10Cr", "ligands": {"Cp": "cyclopentadienyl"}, "about": "Each species is calculated as one molecule in vacuum, in its lowest form found. Molecules are chosen to fill series, and some have never been made.", "series": ["The ions of MCp2, in the gas", "The ions of CrCpX, in the gas", "The ions of CrX2, in the gas", "The ions of CrCp₂₋ₙFₙ, in the gas", "The ions of CrCp₂₋ₙ(OH)ₙ, in the gas"], "method": {"structure": "The lowest form found of the neutral, a triplet, from starts that the learned potential OrbMol-v2 proposed. It was relaxed in ωB97X-D3(BJ), in PySCF.", "cross_section": "The binary-encounter-Bethe (BEB) model of Kim and Rudd (Phys. Rev. A 50, 3954), a formula with no fitted constant, on the binding and kinetic energies of Hartree–Fock orbitals from PySCF 2.15.1. Those are in def2-TZVP. The level with the largest share (74%) of the orbital that ωB97X-D3(BJ)'s ion lacks is moved to ωB97M-V's vertical ionisation energy, as is any that lies above that, and the others keep Hartree–Fock's energies, which are often too deep. The rates depend strongly on those levels, so they're rougher than the peak. It's the total over all the ions that a collision gives, but leaves out excitation followed by autoionisation. Orbitals of like energies are listed together. Atoms beyond Ne have that basis uncontracted, and SBKJC core potentials, after Huo and Kim (Chem. Phys. Lett. 319, 576). Ionisation from those cores is left out.", "on_G₀W₀'s_levels": "The same sum, on ωB97X-D3(BJ)'s orbitals in that basis, with their binding energies from PySCF's G₀W₀ (density-fitted, by analytic continuation), and with no level moved. Each estimates a band of the photoelectron spectrum, without spin–orbit coupling, though beyond about 20 eV a real band often breaks up into satellites. Levels that DFT puts deeper than 40 eV only keep DFT's energies, and are marked so. A level's make-up is Löwdin's, in the free atoms' orbitals. Each spin has levels of its own, which only roughly stand for the ion's multiplets.", "dipole_and_polarisability": "ωB97M-V without its VV10 term, in PySCF, with all electrons in x2c-TZVPPall and diffuse functions. The polarisability is the electronic part alone, from the dipole in small static fields."}, "checks_against_measurements": ["On 1 measured peak cross section of a transition metal's compound, BEB on Hartree–Fock's levels is off by 0.30 Å² (2.0%), but that is too few to judge. BEB on G₀W₀'s levels is off by 9.7%.", "The rates, and the cross sections away from the peak, aren't checked.", "On 23 measured first photoelectron bands of transition metals' compounds (mostly closed shells), G₀W₀ is off by a mean of 0.25 eV (2.6%) and at most 0.7 eV, which passes the limit of 5% that was set beforehand. Their deeper levels aren't checked.", "On 16 measured polarisabilities (of hydrides, halides, three metallocenes and OsO4), ωB97M-V is off by a mean of 0.31 Å³ (3.6%), which passes the limit of 6% that was set beforehand, as do its trends. It had no case like this one, so this counts as unchecked."], "vertical_ionisation_energy_eV": {"ωB97M-V": 5.48, "PBE0-D3(BJ)": 5.36, "r²SCAN-D4": 5.48, "B2GP-PLYP-D3(BJ)": 5.41}, "Hartree–Fock_orbitals_[binding_eV,kinetic_eV,electrons]": [[7.8, 91.5, 1, "moved to the ionisation energy"], [8.8, 58.9, 1], [8.9, 28.8, 2], [9.2, 40.3, 1], [9.3, 29.2, 2], [9.3, 36.1, 1], [9.5, 60.7, 1], [11.1, 107.3, 1], [11.4, 132.0, 1], [12.9, 131.2, 1], [13.7, 28.6, 2], [14.2, 36.6, 7], [14.3, 40.3, 1], [14.9, 29.2, 1], [15.0, 34.1, 7], [15.2, 29.7, 1], [15.4, 34.8, 1], [19.1, 26.2, 3], [19.6, 31.5, 1], [20.0, 35.8, 8], [26.1, 41.4, 8], [31.8, 38.8, 4], [56.8, 82.7, 2], [57.9, 82.4, 1], [62.3, 83.6, 2], [63.6, 83.6, 1], [92.7, 45.5, 1], [97.3, 45.8, 1], [305.5, 435.9, 20]], "BEB_cross_section_Å²": {"8 eV": 0.297, "10 eV": 1.02, "12 eV": 2.44, "15 eV": 4.64, "20 eV": 9.54, "30 eV": 17.1, "50 eV": 23.5, "70 eV": 25.0, "100 eV": 24.5, "200 eV": 19.7, "500 eV": 11.8, "1000 eV": 7.18}, "its_peak": {"eV": 76, "Å²": 25.0}, "BEB_rate_coefficient_for_Maxwellian_electrons_m³_per_s": {"kT = 2 eV": {"value": 1.5e-15, "with_the_methods'_highest_and_lowest_ionisation_energies": [1.5e-15, 1.5e-15]}, "kT = 3 eV": {"value": 7.8e-15, "with_the_methods'_highest_and_lowest_ionisation_energies": [7.8e-15, 8e-15]}, "kT = 5 eV": {"value": 4e-14, "with_the_methods'_highest_and_lowest_ionisation_energies": [4e-14, 4e-14]}, "kT = 10 eV": {"value": 1.8e-13, "with_the_methods'_highest_and_lowest_ionisation_energies": [1.8e-13, 1.8e-13]}}, "on_G₀W₀'s_levels": {"G₀W₀_levels_[binding_eV,kinetic_eV,electrons,make-up]": [[5.4, 105.9, 1, "82% Cr 3d"], [6.5, 118.7, 1, "87% Cr 3d"], [7.0, 127.9, 1, "90% Cr 3d"], [7.9, 135.4, 1, "88% Cr 3d"], [8.8, 30.7, 4, "98% C 2p"], [9.1, 44.7, 2, "78% C 2p, 20% Cr 3d"], [9.3, 50.2, 2, "72% C 2p, 25% Cr 3d"], [12.4, 29.9, 2, "94% C 2p"], [13.0, 37.1, 8, "78% C 2p"], [13.6, 27.0, 2, "88% C 2p"], [13.7, 35.3, 8, "69% C 2p, 26% H 1s"], [17.4, 27.1, 4, "55% C 2p, 30% H 1s"], [17.8, 36.6, 8, "48% C 2p, 25% C 2s"], [22.4, 42.4, 8, "55% C 2s, 29% C 2p"], [26.8, 39.5, 4, "62% C 2s, 24% C 2p"], [50.3, 82.9, 2, "99% Cr 3p", "DFT's"], [51.5, 81.7, 1, "97% Cr 3p", "DFT's"], [52.8, 83.4, 2, "99% Cr 3p", "DFT's"], [54.0, 82.9, 1, "97% Cr 3p", "DFT's"], [80.8, 45.3, 1, "96% Cr 3s", "DFT's"], [83.1, 45.6, 1, "96% Cr 3s", "DFT's"], [279.7, 435.4, 20, "99% C 1s", "DFT's"]], "BEB_cross_section_Å²": {"8 eV": 0.44, "10 eV": 1.57, "12 eV": 3.25, "15 eV": 6.53, "20 eV": 12.5, "30 eV": 21.2, "50 eV": 28.1, "70 eV": 29.5, "100 eV": 28.6, "200 eV": 22.8, "500 eV": 13.5, "1000 eV": 8.25}, "its_peak": {"eV": 72, "Å²": 29.5}, "BEB_rate_coefficient_for_Maxwellian_electrons_m³_per_s": {"kT = 2 eV": 2e-15, "kT = 3 eV": 1.1e-14, "kT = 5 eV": 5.2e-14, "kT = 10 eV": 2.3e-13}, "agreement": "Its first level, at 5.35 eV, is 2% below ωB97M-V's vertical ionisation energy. Its peak is 18% above that on Hartree–Fock's levels, and its rate at kT = 3 eV is 36% above theirs."}, "in_ωB97M-V": {"dipole_moment_D": 0.01, "mean_polarisability_Å³": 18.9}, "atoms_in_ωB97X-D3(BJ)_Å": "Cr 0.000 0.000 0.000; C 1.229 1.281 -1.320; C 0.137 2.021 -0.798; C -1.073 1.380 -1.210; C -0.712 0.231 -1.991; C 0.715 0.178 -2.050; H 2.284 1.487 -1.137; H 0.211 2.909 -0.170; H -2.085 1.719 -0.990; H -1.401 -0.463 -2.472; H 1.308 -0.591 -2.545; C -0.144 -2.020 0.796; C -1.231 -1.275 1.323; C -0.708 -0.177 2.054; C 0.718 -0.237 1.989; C 1.070 -1.386 1.205; H -0.225 -2.906 0.166; H -2.288 -1.476 1.144; H -1.296 0.594 2.552; H 1.411 0.453 2.468; H 2.080 -1.729 0.981", "run_times": ["ωB97X-D3(BJ) relaxations of a neutral species, with its vibrations, and its single points in four functionals and with spin–orbit coupling, and its ions at that structure, its Hartree–Fock orbitals and its dipole in small fields, in PySCF (21 atoms): 1,931 s on 16 vCPUs (AMD EPYC).", "ωB97X-D3(BJ) single points of a neutral and its cation, with the neutral's Hartree–Fock orbitals and G0W0 levels, in PySCF (21 atoms): 688 s on 16 vCPUs (AMD EPYC)."]}